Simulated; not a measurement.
{"formula": "BaBi2O5", "space_group": "Cmcm", "property": "relaxed structure and formation energy", "method": {"name": "r²SCAN", "program": "dft", "known_error": "On oxides and halides in our tests, it missed measured formation enthalpies by 0.07 eV per atom and volumes by 1% on average. Its competing phases and elements may have used any of our builds. Put on one zero, their energies agreed within 0.13 meV per atom in nine of ten, but about one magnetic run in fifty ended in another state."}, "notes": ["The values with spin–orbit coupling rest on a further run, with no atom moved. All the others leave it out. In our tests on four compounds of Pb, formation energies lay 0.12 eV per atom below measured enthalpies on average without the coupling, and 0.03 below with it.", "The hull is built from a list of measured and predicted phases of these elements, in the same method. Most of those were relaxed by a learned potential and then loosely by DFT, which in a few left the potential's cell as it was.", "Without spin–orbit coupling, which lowers free atoms of Tl, Pb, Bi and Po, the cohesive energy is too high.", "A label such as O1 counts that element's sites, in the structure's order.", "The formation energy is relative to bcc Ba, rhombohedral Bi and O₂ molecules."], "caution": "Some of these results are doubtful; see the notes after them.", "values": {"formation_energy_eV_per_atom": -1.584, "energy_above_hull_meV_per_atom": 79, "cohesive_energy_eV_per_atom": 4.19, "band_gap_eV": 0.0, "states_at_fermi_level_per_eV_per_atom": 0.06, "unenhanced_sommerfeld_coefficient_mJ_per_K2_per_mol_of_atoms": 0.13, "density_g_per_cm3": 7.46, "volume_Å3_per_atom": 17.68, "magnetic_order": "none", "formation_energy_with_spin_orbit_eV_per_atom": -1.466, "band_gap_with_spin_orbit_eV": 0.0, "states_at_fermi_level_with_spin_orbit_per_eV_per_atom": 0.05, "dimensions_of_bonding": 3, "is_polar": false, "nearest_neighbours_Å": {"Bi–O": 2.15, "Ba–O": 2.71}, "neighbours": {"Ba": "7 O (4 at 2.71, 1 at 2.72 and 2 at 3.07 Å)", "Bi": "6 O at 2.15 to 2.30 Å", "O1": "2 Bi at 2.20 Å (158° apart) and 1 Ba at 2.72 Å", "O2": "3 Bi (2 at 2.26 and 1 at 2.30 Å) and 1 Ba at 3.07 Å", "O3": "2 Bi at 2.15 and 2.26 Å (104° apart) and 2 Ba at 2.71 Å"}, "shortest_distances_of_other_pairs_Å": {"Bi–Bi": 3.47, "Ba–Bi": 3.82}, "lowest_mixture_of_other_formulas": [{"formula": "Bi4O7", "space_group": "P-1", "share_of_atoms": 0.344, "formation_energy_eV_per_atom": -1.197, "structure_is_from": "the Materials Project"}, {"formula": "Ba2Bi2O7", "space_group": "Imma", "share_of_atoms": 0.344, "formation_energy_eV_per_atom": -1.831, "structure_is_by_analogy": true}, {"formula": "BaBiO3", "space_group": "C2/m", "share_of_atoms": 0.312, "formation_energy_eV_per_atom": -1.995, "structure_is_from": "the Materials Project"}], "energy_above_that_mixture_meV_per_atom": 79}, "structure": {"cell": {"a": 4.299, "b": 11.765, "c": 11.184}, "sites": [["Ba", "4c", 0, 0.0956, 0.25], ["Bi", "8f", 0, 0.3629, 0.0569], ["O", "4c", 0, 0.3268, 0.25], ["O", "8f", 0, 0.1778, 0.5104], ["O", "8f", 0, 0.4522, 0.611]], "relaxed_in": "r²SCAN", "before_relaxation": {"source": "a calculated one from the Alexandria database", "space_group": "Cmcm", "cell": {"a": 4.342, "b": 12.001, "c": 11.286}, "sites": [["Ba", "4c", 0, 0.0982, 0.25], ["Bi", "8f", 0, 0.3635, 0.057], ["O", "4c", 0, 0.3233, 0.25], ["O", "8f", 0, 0.1789, 0.5104], ["O", "8f", 0, 0.4546, 0.6124]]}}, "notes_on_the_results": {"notes": ["DFT reaches this structure both by itself and after a learned potential has taken the relaxation's first steps. No distortion of lower symmetry was looked for, except any that an order of spins or orbitals brings, so the crystal may be unstable against one.", "The states at the Fermi level are averaged over about 0.1 eV. Its bands overlap so little that this average may be what gives it most of them, so they and the Sommerfeld coefficient are only rough.", "Through its 7 O, Ba shares edges with 2 Ba and 6 Bi, and corners with 4 Bi. Through its 6 O, Bi shares edges with 3 Ba and 3 Bi, and corners with 2 Ba and 3 Bi (Bi–O–Bi 144 to 158°).", "Learned potentials relaxed some other structures of this formula and put them higher, and DFT didn't calculate them, so one may still be lower.", "No moments survive from a start with parallel spins.", "It has no gap, as the valence and conduction bands overlap, by at least 0.13 eV.", "With spin–orbit coupling it has no gap, as the valence and conduction bands overlap by at least 0.07 eV. Without it there is none, as they overlap by at least 0.13 eV. The two overlaps come from different k-points, so a change in them needn't all be the coupling's.", "Its bands, in r²SCAN, touch or overlap only slightly, and that functional can close a real gap."]}, "run_times": {"relaxation_and_ground_state": ["The learned potential PET-MAD, first guess at the structure, which DFT may not use (16 atoms): 20 s on 4 vCPUs (AMD EPYC).", "r²SCAN single point, 4 runs (16 atoms): from 11 s (80 k-points, light settings) to 21 s (40 k-points, spin-polarised) on 4 vCPUs (AMD EPYC), summing to 65 s.", "r²SCAN single point (16 atoms, 324 k-points): 8 s on 16 vCPUs (AMD EPYC).", "r²SCAN relaxation, 2 runs (16 atoms): 6 s (48 k-points, 5 steps) and 20 s (180 k-points, 11 steps) on 16 vCPUs (AMD EPYC).", "r²SCAN single point with band energies, 4 runs (16 atoms, 180 k-points): from 6 s (bands at 14 k-points) to 31 s (bands at 501 k-points) on 16 vCPUs (AMD EPYC), summing to 57 s.", "r²SCAN single point with density of states (16 atoms, 96 k-points, 768-point k-mesh for the density of states): 16 s on 16 vCPUs (AMD EPYC).", "r²SCAN+SOC single point with density of states (16 atoms, 96 k-points, 768-point k-mesh for the density of states): 37 s on 16 vCPUs (AMD EPYC).", "r²SCAN+SOC single point with band energies (16 atoms, 96 k-points, bands at 13 k-points): 27 s on 16 vCPUs (Intel Xeon).", "Together these used 51 vCPU-minutes."]}}